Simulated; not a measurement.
{"formula": "Na2BO2(OH)", "space_group": "Pnma", "property": "infrared spectrum", "method": {"name": "r²SCAN, from the harmonic vibrations at Γ and the Born charges", "program": "dft", "known_error": "In our tests of r²SCAN on 200 measured infrared and Raman lines of 41 crystals, half of the frequencies were within 1.6% and nine in ten within 7%, soft ones worst, but no intensity was compared with a measurement."}, "notes": ["By symmetry, the optical modes are 14Ag + 7B1g + 14B2g + 7B3g, seen in Raman spectra alone; 13B1u + 6B2u + 13B3u, seen in infrared spectra alone; and 7Au, seen in neither.", "Only a few kinds of bond are examined in naming a mode's motion, so it may also stretch others.", "The lines are at their harmonic, transverse frequencies. Stability away from Γ wasn't calculated. Intensities are areas, averaged over directions and for a mole of the formula as it's written. A relative one has the largest as 100, and is null where symmetry forbids the line. Brackets give the direction of the field that is absorbed. Only the main shares of the kinetic energy are given.", "The remaining notes are on the crystal's structure and ground state.", "The gap in r²SCAN is typically 20 to 30% too narrow, by our tests."], "caution": "Some of these results are doubtful; see the notes after them.", "values": {"infrared_active_lines": 32, "strongest_line_cm-1": 2536, "its_intensity_km_per_mol": 2155, "total_intensity_km_per_mol": 5908, "highest_polar_longitudinal_frequency_cm-1": 2696, "lines": [{"frequency_cm-1": 19, "symmetry": "Au", "relative_intensity": null, "raman_active": false, "kinetic_energy": "O 62%, Na 37%", "motion": "turns HBO₃ groups"}, {"frequency_cm-1": 72, "symmetry": "Ag", "relative_intensity": null, "raman_active": true, "kinetic_energy": "O 58%, Na 28%", "motion": "shifts HBO₃ groups"}, {"frequency_cm-1": 81, "symmetry": "Au", "relative_intensity": null, "raman_active": false, "kinetic_energy": "O 65%, Na 30%"}, {"frequency_cm-1": 84, "symmetry": "B2u (∥ b)", "relative_intensity": 0, "raman_active": false, "kinetic_energy": "O 70%, Na 30%", "motion": "turns HBO₃ groups"}, {"frequency_cm-1": 87, "symmetry": "B1g", "relative_intensity": null, "raman_active": true, "kinetic_energy": "O 53%, Na 41%"}, {"frequency_cm-1": 92, "symmetry": "B3g", "relative_intensity": null, "raman_active": true, "kinetic_energy": "O 63%, Na 34%"}, {"frequency_cm-1": 105, "symmetry": "B3g", "relative_intensity": null, "raman_active": true, "kinetic_energy": "O 63%, Na 33%"}, {"frequency_cm-1": 111, "symmetry": "B1g", "relative_intensity": null, "raman_active": true, "kinetic_energy": "O 55%, Na 38%"}, {"frequency_cm-1": 112, "symmetry": "B1u (∥ c)", "relative_intensity": 0, "raman_active": false, "kinetic_energy": "Na 98%"}, {"frequency_cm-1": 122, "symmetry": "B3u (∥ a)", "relative_intensity": 2, "raman_active": false, "kinetic_energy": "Na 74%, O 24%"}, {"frequency_cm-1": 135, "symmetry": "B3g", "relative_intensity": null, "raman_active": true, "kinetic_energy": "O 64%, Na 28%"}, {"frequency_cm-1": 136, "symmetry": "Au", "relative_intensity": null, "raman_active": false, "kinetic_energy": "O 46%, Na 43%", "motion": "shifts HBO₃ groups"}, {"frequency_cm-1": 137, "symmetry": "B1g", "relative_intensity": null, "raman_active": true, "kinetic_energy": "O 83%, Na 16%", "motion": "turns HBO₃ groups"}, {"frequency_cm-1": 151, "symmetry": "B2u (∥ b)", "relative_intensity": 0, "raman_active": false, "kinetic_energy": "O 52%, Na 46%"}, {"frequency_cm-1": 153, "symmetry": "Ag", "relative_intensity": null, "raman_active": true, "kinetic_energy": "Na 57%, O 34%"}, {"frequency_cm-1": 156, "symmetry": "B2g", "relative_intensity": null, "raman_active": true, "kinetic_energy": "Na 89%"}, {"frequency_cm-1": 162, "symmetry": "B3g", "relative_intensity": null, "raman_active": true, "kinetic_energy": "O 57%, Na 40%"}, {"frequency_cm-1": 164, "symmetry": "B2u (∥ b)", "relative_intensity": 3, "raman_active": false, "kinetic_energy": "O 75%, Na 23%", "motion": "turns HBO₃ groups"}, {"frequency_cm-1": 165, "symmetry": "Ag", "relative_intensity": null, "raman_active": true, "kinetic_energy": "Na 93%"}, {"frequency_cm-1": 165, "symmetry": "Au", "relative_intensity": null, "raman_active": false, "kinetic_energy": "O 66%, Na 29%"}, {"frequency_cm-1": 167, "symmetry": "B1g", "relative_intensity": null, "raman_active": true, "kinetic_energy": "O 56%, Na 41%"}, {"frequency_cm-1": 178, "symmetry": "B3u (∥ a)", "relative_intensity": 0, "raman_active": false, "kinetic_energy": "Na 59%, O 34%"}, {"frequency_cm-1": 181, "symmetry": "B2g", "relative_intensity": null, "raman_active": true, "kinetic_energy": "Na 93%"}, {"frequency_cm-1": 183, "symmetry": "B3u (∥ a)", "relative_intensity": 0, "raman_active": false, "kinetic_energy": "O 65%, Na 31%", "motion": "turns HBO₃ groups"}, {"frequency_cm-1": 191, "symmetry": "B1u (∥ c)", "relative_intensity": 0, "raman_active": false, "kinetic_energy": "Na 93%"}, {"frequency_cm-1": 202, "symmetry": "Ag", "relative_intensity": null, "raman_active": true, "kinetic_energy": "Na 50%, O 47%"}, {"frequency_cm-1": 210, "symmetry": "B2g", "relative_intensity": null, "raman_active": true, "kinetic_energy": "O 52%, Na 35%", "motion": "shifts HBO₃ groups"}, {"frequency_cm-1": 219, "symmetry": "Ag", "relative_intensity": null, "raman_active": true, "kinetic_energy": "O 51%, Na 39%"}, {"frequency_cm-1": 221, "symmetry": "B1u (∥ c)", "relative_intensity": 0, "raman_active": false, "kinetic_energy": "Na 57%, O 38%"}, {"frequency_cm-1": 227, "symmetry": "B2g", "relative_intensity": null, "raman_active": true, "kinetic_energy": "Na 68%, O 26%"}, {"frequency_cm-1": 233, "symmetry": "B3u (∥ a)", "relative_intensity": 4, "raman_active": false, "kinetic_energy": "Na 59%, O 34%"}, {"frequency_cm-1": 238, "symmetry": "B2g", "relative_intensity": null, "raman_active": true, "kinetic_energy": "Na 71%, O 23%"}, {"frequency_cm-1": 252, "symmetry": "B1u (∥ c)", "relative_intensity": 8, "raman_active": false, "kinetic_energy": "Na 65%, O 29%"}, {"frequency_cm-1": 256, "symmetry": "Ag", "relative_intensity": null, "raman_active": true, "kinetic_energy": "Na 63%, O 36%"}, {"frequency_cm-1": 259, "symmetry": "B3u (∥ a)", "relative_intensity": 0, "raman_active": false, "kinetic_energy": "Na 73%, O 22%"}, {"frequency_cm-1": 259, "symmetry": "Au", "relative_intensity": null, "raman_active": false, "kinetic_energy": "Na 60%, O 38%"}, {"frequency_cm-1": 264, "symmetry": "B2u (∥ b)", "relative_intensity": 4, "raman_active": false, "kinetic_energy": "Na 58%, O 38%"}, {"frequency_cm-1": 269, "symmetry": "B3g", "relative_intensity": null, "raman_active": true, "kinetic_energy": "Na 66%, O 33%"}, {"frequency_cm-1": 274, "symmetry": "B1g", "relative_intensity": null, "raman_active": true, "kinetic_energy": "Na 63%, O 33%"}, {"frequency_cm-1": 277, "symmetry": "Ag", "relative_intensity": null, "raman_active": true, "kinetic_energy": "Na 68%, O 27%"}, {"frequency_cm-1": 278, "symmetry": "B1u (∥ c)", "relative_intensity": 0, "raman_active": false, "kinetic_energy": "O 59%, Na 29%", "motion": "shifts HBO₃ groups"}, {"frequency_cm-1": 283, "symmetry": "B2g", "relative_intensity": null, "raman_active": true, "kinetic_energy": "O 63%, Na 32%"}, {"frequency_cm-1": 288, "symmetry": "B3u (∥ a)", "relative_intensity": 0, "raman_active": false, "kinetic_energy": "Na 58%, O 36%"}, {"frequency_cm-1": 379, "symmetry": "B2g", "relative_intensity": null, "raman_active": true, "kinetic_energy": "O 75%"}, {"frequency_cm-1": 385, "symmetry": "B1u (∥ c)", "relative_intensity": 0, "raman_active": false, "kinetic_energy": "O 78%", "motion": "turns HBO₃ groups"}, {"frequency_cm-1": 554, "symmetry": "B2g", "relative_intensity": null, "raman_active": true, "kinetic_energy": "O 84%", "motion": "bends HBO₃ groups"}, {"frequency_cm-1": 557, "symmetry": "B1u (∥ c)", "relative_intensity": 0, "raman_active": false, "kinetic_energy": "O 85%", "motion": "bends HBO₃ groups"}, {"frequency_cm-1": 557, "symmetry": "B3u (∥ a)", "relative_intensity": 2, "raman_active": false, "kinetic_energy": "O 88%", "motion": "bends HBO₃ groups"}, {"frequency_cm-1": 558, "symmetry": "Ag", "relative_intensity": null, "raman_active": true, "kinetic_energy": "O 87%", "motion": "bends HBO₃ groups"}, {"frequency_cm-1": 590, "symmetry": "B1u (∥ c)", "relative_intensity": 0, "raman_active": false, "kinetic_energy": "O 96%", "motion": "bends HBO₃ groups"}, {"frequency_cm-1": 593, "symmetry": "B2g", "relative_intensity": null, "raman_active": true, "kinetic_energy": "O 96%", "motion": "bends HBO₃ groups"}, {"frequency_cm-1": 601, "symmetry": "Ag", "relative_intensity": null, "raman_active": true, "kinetic_energy": "O 87%", "motion": "bends HBO₃ groups"}, {"frequency_cm-1": 611, "symmetry": "B3u (∥ a)", "relative_intensity": 9, "raman_active": false, "kinetic_energy": "O 86%", "motion": "bends HBO₃ groups"}, {"frequency_cm-1": 717, "symmetry": "B1g", "relative_intensity": null, "raman_active": true, "kinetic_energy": "B 82%, O 18%", "motion": "bends HBO₃ groups"}, {"frequency_cm-1": 717, "symmetry": "B2u (∥ b)", "relative_intensity": 4, "raman_active": false, "kinetic_energy": "B 82%, O 18%", "motion": "bends HBO₃ groups"}, {"frequency_cm-1": 719, "symmetry": "B3g", "relative_intensity": null, "raman_active": true, "kinetic_energy": "B 81%, O 19%", "motion": "bends HBO₃ groups"}, {"frequency_cm-1": 719, "symmetry": "Au", "relative_intensity": null, "raman_active": false, "kinetic_energy": "B 81%, O 19%", "motion": "bends HBO₃ groups"}, {"frequency_cm-1": 879, "symmetry": "B1u (∥ c)", "relative_intensity": 0, "raman_active": false, "kinetic_energy": "O 90%", "motion": "stretches B–O"}, {"frequency_cm-1": 882, "symmetry": "B2g", "relative_intensity": null, "raman_active": true, "kinetic_energy": "O 91%", "motion": "stretches B–O"}, {"frequency_cm-1": 890, "symmetry": "Ag", "relative_intensity": null, "raman_active": true, "kinetic_energy": "O 92%", "motion": "stretches B–O"}, {"frequency_cm-1": 892, "symmetry": "B3u (∥ a)", "relative_intensity": 1, "raman_active": false, "kinetic_energy": "O 91%", "motion": "stretches B–O"}, {"frequency_cm-1": 1154, "symmetry": "B3u (∥ a)", "relative_intensity": 46, "raman_active": false, "kinetic_energy": "B 63%, O 36%", "motion": "stretches B–O"}, {"frequency_cm-1": 1173, "symmetry": "Ag", "relative_intensity": null, "raman_active": true, "kinetic_energy": "B 63%, O 36%", "motion": "stretches B–O"}, {"frequency_cm-1": 1199, "symmetry": "Au", "relative_intensity": null, "raman_active": false, "kinetic_energy": "H 97%", "motion": "bends HBO₃ groups"}, {"frequency_cm-1": 1199, "symmetry": "B3g", "relative_intensity": null, "raman_active": true, "kinetic_energy": "H 97%", "motion": "bends HBO₃ groups"}, {"frequency_cm-1": 1212, "symmetry": "B1g", "relative_intensity": null, "raman_active": true, "kinetic_energy": "H 98%", "motion": "bends HBO₃ groups"}, {"frequency_cm-1": 1212, "symmetry": "B2u (∥ b)", "relative_intensity": 4, "raman_active": false, "kinetic_energy": "H 98%", "motion": "bends HBO₃ groups"}, {"frequency_cm-1": 1232, "symmetry": "B1u (∥ c)", "relative_intensity": 15, "raman_active": false, "kinetic_energy": "B 63%, O 31%", "motion": "stretches B–O"}, {"frequency_cm-1": 1248, "symmetry": "B2g", "relative_intensity": null, "raman_active": true, "kinetic_energy": "B 65%, O 31%", "motion": "stretches B–O"}, {"frequency_cm-1": 1329, "symmetry": "B1u (∥ c)", "relative_intensity": 3, "raman_active": false, "kinetic_energy": "B 51%, H 27%, O 22%", "motion": "stretches B–O antisymmetrically"}, {"frequency_cm-1": 1344, "symmetry": "B2g", "relative_intensity": null, "raman_active": true, "kinetic_energy": "H 46%, B 35%, O 19%"}, {"frequency_cm-1": 1364, "symmetry": "Ag", "relative_intensity": null, "raman_active": true, "kinetic_energy": "B 56%, O 24%, H 21%", "motion": "stretches B–O antisymmetrically"}, {"frequency_cm-1": 1387, "symmetry": "B3u (∥ a)", "relative_intensity": 16, "raman_active": false, "kinetic_energy": "B 48%, H 28%, O 24%", "motion": "stretches B–O antisymmetrically"}, {"frequency_cm-1": 1461, "symmetry": "Ag", "relative_intensity": null, "raman_active": true, "kinetic_energy": "H 73%, B 20%", "motion": "bends HBO₃ groups"}, {"frequency_cm-1": 1463, "symmetry": "B3u (∥ a)", "relative_intensity": 2, "raman_active": false, "kinetic_energy": "H 65%, B 26%", "motion": "bends HBO₃ groups"}, {"frequency_cm-1": 1533, "symmetry": "B1u (∥ c)", "relative_intensity": 16, "raman_active": false, "kinetic_energy": "H 61%, B 28%", "motion": "bends HBO₃ groups"}, {"frequency_cm-1": 1587, "symmetry": "B2g", "relative_intensity": null, "raman_active": true, "kinetic_energy": "H 45%, B 39%, O 16%"}, {"frequency_cm-1": 2536, "symmetry": "B3u (∥ a)", "relative_intensity": 100, "raman_active": false, "kinetic_energy": "H 92%", "motion": "stretches O–H"}, {"frequency_cm-1": 2542, "symmetry": "Ag", "relative_intensity": null, "raman_active": true, "kinetic_energy": "H 91%", "motion": "stretches O–H"}, {"frequency_cm-1": 2662, "symmetry": "B1u (∥ c)", "relative_intensity": 27, "raman_active": false, "kinetic_energy": "H 92%", "motion": "stretches O–H"}, {"frequency_cm-1": 2691, "symmetry": "B2g", "relative_intensity": null, "raman_active": true, "kinetic_energy": "H 92%", "motion": "stretches O–H"}]}, "structure": {"cell": {"a": 8.583, "b": 3.459, "c": 9.826}, "sites": [["Na", "4c", 0.0704, 0.25, 0.1038], ["Na", "4c", 0.1732, 0.25, 0.4457], ["H", "4c", 0.4018, 0.25, 0.7713], ["B", "4c", 0.1366, 0.25, 0.7403], ["O", "4c", 0.1286, 0.25, 0.8782], ["O", "4c", 0.2698, 0.25, 0.6664], ["O", "4c", 0.4943, 0.25, 0.8373]], "relaxed_in": "r²SCAN", "starting_structure": "a measured one from the Crystallography Open Database"}, "ground_state": {"method": "r²SCAN", "program": "dft", "energy_above_hull_meV_per_atom": 0, "magnetic_order": "none"}, "notes_on_the_results": {"notes": ["The Born charges, as means over directions and each element's atoms, are 1.06 for Na, 0.73 for H, 1.79 for B and −1.54 for O. A line's dipole needn't follow from the mean Born charges, since their principal values run from 0.21 to 1.72 for H, from 0.54 to 2.71 for B and from −2.38 to −0.80 for O.", "The lowest vibration at Γ, at 19 cm⁻¹, is too near zero to tell whether the crystal would distort.", "A proton lies in a short hydrogen bond, which harmonic vibrations describe poorly."]}, "run_times": {"this_property": ["r²SCAN DFPT Γ-point phonons, permittivity and Born charges with their ground state (28 atoms, 32 k-points, further k-points of its own for the field's response): 50 s on 16 vCPUs (AMD EPYC)."]}}